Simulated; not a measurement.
{"formula": "Pt(NH3)2(OH)Cl·H2O", "space_group": "P2_1/c", "property": "orbital make-up of the electronic states", "method": {"name": "r²SCAN+rVV10, with Löwdin's projections of the states", "program": "our DFT code", "known_error": "In our tests on 61 crystals, our DFT code and VASP agreed within 0.05 eV on a centre and 1 point on a share nine times in ten, but another choice of orbitals often changes a share by 10 to 60% of itself, and typically moves a centre by 0.1 eV, or by 0.3 for an early metal's d and 0.7 for a metal's p."}, "notes": ["Our DFT code projects the states on free atoms' orbitals, made orthogonal by Löwdin's method, and our own script averages over energy, so counts and shares are approximate.", "A shell's centre is the mean energy of the middle 80% of its filled states, over all its element's atoms, and its marks are the means around their 10% and 90% points. Its count includes its share of the bonds, so a formally empty shell has one too.", "What a shell has below the lowest energy that is counted, as in the 2s bands of N, O and F, is left out, so its count can be short.", "Energies are from the valence-band top, and states are counted down to −12 eV. A shell may have gaps between its marks, so its centre is a mean and needn't be a level. Weight in a distant band can pull a mark far out, and the centre too.", "The shares of the highest filled and the lowest empty state are means over any states that are degenerate with them. Those within 0.3 eV can differ, since a flatter band nearby can outweigh that state.", "The rest of the states lies in shells that aren't named, such as most elements' outer s, or in no orbital, as between the atoms. Most metals' empty p shells aren't projected on, so their neighbours' counts and shares take in part of that weight.", "These states are calculated without spin–orbit coupling, which would split Pt 5d.", "The remaining notes are on the crystal's structure and ground state.", "In a crystal of molecules, the gap in r²SCAN+rVV10 was typically 35 to 45% narrower than by G₀W₀ in our tests.", "With spin–orbit coupling a gap in r²SCAN+rVV10 is usually too narrow, so it needn't be nearer the real one than the gap without."], "structure": {"cell": {"a": 7.733, "b": 4.176, "c": 18.868, "beta": 110.03}, "sites": [["N", "4e", 0.1232, 0.1985, 0.1093], ["N", "4e", 0.3031, 0.2419, 0.3766], ["H", "4e", 0.0072, 0.7692, 0.2383], ["H", "4e", 0.0779, -0.0231, 0.0877], ["H", "4e", 0.2221, 0.1602, 0.1606], ["H", "4e", 0.1837, 0.197, 0.5746], ["H", "4e", 0.2596, 0.0308, 0.8591], ["H", "4e", 0.2659, 0.7559, 0.24], ["H", "4e", 0.3572, 0.1405, 0.3394], ["H", "4e", 0.4056, 0.2588, 0.4278], ["H", "4e", 0.4768, 0.6972, 0.2557], ["Pt", "4e", 0.0902, 0.5296, 0.8844], ["O", "4e", 0.0683, 0.5933, 0.221], ["O", "4e", 0.3896, 0.6342, 0.7562], ["Cl", "4e", 0.2671, 0.6936, 0.0041]], "relaxed_in": "r²SCAN+rVV10", "starting_structure": "a calculated one from the Materials Project"}, "values": {"filled_shells": {"N 2p": {"electrons_per_atom": 4.2, "centre_eV": -6.85, "lower_mark_eV": -8.2, "upper_mark_eV": -3.6}, "H 1s": {"electrons_per_atom": 0.4, "centre_eV": -7.67, "lower_mark_eV": -8.6, "upper_mark_eV": -4.5}, "Pt 5d": {"electrons_per_atom": 8.5, "centre_eV": -1.61, "lower_mark_eV": -5.7, "upper_mark_eV": -0.2}, "O 2p": {"electrons_per_atom": 5.0, "centre_eV": -4.34, "lower_mark_eV": -8.2, "upper_mark_eV": -1.9}, "Cl 3p": {"electrons_per_atom": 5.5, "centre_eV": -2.76, "lower_mark_eV": -4.6, "upper_mark_eV": -0.8}}, "shares_within_0.3_eV_of_the_valence_band_top_percent": {"Pt 5d": 61, "O 2p": 21, "Cl 3p": 16, "H 1s": 1, "N 2p": 1, "the rest": 1}, "shares_within_0.3_eV_of_the_conduction_band_bottom_percent": {"Pt 5d": 46, "O 2p": 11, "N 2p": 11, "Cl 3p": 10, "H 1s": 4, "the rest": 17}, "shares_of_the_highest_filled_state_percent": {"Pt 5d": 59, "O 2p": 23, "Cl 3p": 16, "H 1s": 1, "the rest": 1}, "shares_of_the_lowest_empty_state_percent": {"Pt 5d": 46, "O 2p": 11, "N 2p": 10, "Cl 3p": 9, "H 1s": 5, "the rest": 19}}, "ground_state": {"method": "r²SCAN+rVV10", "program": "our DFT code", "energy_above_hull_meV_per_atom": 62, "magnetic_order": "none"}, "run_times": {"this_property": ["Our DFT code, r²SCAN+rVV10 single point with density of states (60 atoms, 72 k-points, 416-point k-mesh for the density of states): 77 s on 16 vCPUs (AMD EPYC)."]}}